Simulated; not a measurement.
{"formula": "GaHPo", "space_group": "Cm", "property": "orbital make-up of the electronic states", "method": {"name": "r²SCAN+rVV10, with Löwdin's projections of the states", "program": "our DFT code", "known_error": "In our tests on 61 crystals, our DFT code and VASP agreed within 0.05 eV on a centre and 1 point on a share nine times in ten, but another choice of orbitals often changes a share by 10 to 60% of itself, and typically moves a centre by 0.1 eV, or by 0.3 for an early metal's d and 0.7 for a metal's p."}, "notes": ["Our DFT code projects the states on free atoms' orbitals, made orthogonal by Löwdin's method, and our own script averages over energy, so counts and shares are approximate.", "A shell's centre is the mean energy of the middle 80% of its filled states, over all its element's atoms, and its marks are the means around their 10% and 90% points. Its count includes its share of the bonds, so a formally empty shell has one too.", "Energies are from the valence-band top, and states are counted down to −12 eV, or −17 for Ga 4s, Ga 4p and Po 6p. A shell may have gaps between its marks, so its centre is a mean and needn't be a level. Weight in a distant band can pull a mark far out, and the centre too.", "The shares of the highest filled and the lowest empty state are means over any states that are degenerate with them. Those within 0.3 eV can differ, since a flatter band nearby can outweigh that state.", "The rest of the states lies in shells that aren't named, such as most elements' outer s, or in no orbital, as between the atoms.", "These states are calculated without spin–orbit coupling, which would split Po 6p, and could mix or swap the make-up of the band edges.", "The remaining notes are on the crystal's structure and ground state.", "Nearly all the compounds of Po from which the hull is built are copies of like elements' compounds, so a missing competing phase is likelier than usual.", "Without spin–orbit coupling, the gap in r²SCAN+rVV10 of a compound of Pb, Bi or Po can be far wider than the real one, as it is in PbTe and Bi₂Te₃.", "With spin–orbit coupling a gap in r²SCAN+rVV10 is usually too narrow, so it needn't be nearer the real one than the gap without."], "values": {"filled_shells": {"Ga 4s": {"electrons_per_atom": 1.2, "centre_eV": -6.08, "lower_mark_eV": -9.5, "upper_mark_eV": -3.1}, "Ga 4p": {"electrons_per_atom": 1.9, "centre_eV": -3.35, "lower_mark_eV": -11.7, "upper_mark_eV": -0.9}, "H 1s": {"electrons_per_atom": 1.0, "centre_eV": -6.08, "lower_mark_eV": -6.2, "upper_mark_eV": -5.8}, "Po 6p": {"electrons_per_atom": 4.1, "centre_eV": -2.16, "lower_mark_eV": -5.5, "upper_mark_eV": -0.7}}, "shares_within_0.3_eV_of_the_valence_band_top_percent": {"Po 6p": 72, "Ga 4p": 21, "Ga 4s": 3, "H 1s": 1, "the rest": 3}, "shares_within_0.3_eV_of_the_conduction_band_bottom_percent": {"Po 6p": 43, "Ga 4s": 40, "Ga 4p": 7, "H 1s": 1, "the rest": 9}, "shares_of_the_highest_filled_state_percent": {"Po 6p": 73, "Ga 4p": 19, "Ga 4s": 5, "the rest": 3}, "shares_of_the_lowest_empty_state_percent": {"Po 6p": 35, "Ga 4s": 24, "Ga 4p": 22, "H 1s": 2, "the rest": 17}}, "structure": {"cell": {"a": 7.255, "b": 4.188, "c": 10.815, "beta": 90.39}, "sites": [["Ga", "2a", 0, 0, 0], ["Ga", "2a", -0.0019, 0, 0.7757], ["H", "2a", 0.0329, 0, 0.4103], ["H", "2a", 0.9549, 0, 0.365], ["Po", "2a", 0.6636, 0, 0.6535], ["Po", "2a", 0.6679, 0, 0.1223]], "relaxed_in": "r²SCAN+rVV10", "starting_structure": "a guess, made by putting other elements into another crystal's structure, with its cell estimated from like compounds, by learned potentials and a fit to DFT's volumes"}, "ground_state": {"method": "r²SCAN+rVV10", "program": "our DFT code", "energy_above_hull_meV_per_atom": 30, "magnetic_order": "none"}, "run_times": {"this_property": ["Our DFT code, r²SCAN+rVV10 single point with density of states (6 atoms, 147 k-points, 1,125-point k-mesh for the density of states): 47 s on 16 vCPUs (Intel Xeon)."]}}